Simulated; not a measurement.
{"formula": "Nd2O3", "space_group": "Ia-3", "property": "phonon spectrum", "method": {"name": "harmonic phonons by finite displacements in r²SCAN", "program": "Our DFT code for the forces and phonopy 4.13 for the interpolation, with our own scripts for the force constants and sums", "known_error": "In our tests of r²SCAN on insulators without moments, the highest optical frequency at Γ, without any longitudinal shift, was typically 1.3% from the measured one (91 crystals) and the entropy at 298 K 1.2% (62), with nine in ten within about 6 and 4%, but one soft polar mode was 30% too low."}, "notes": ["The force constants are from frozen waves at 3 distinct wavevectors, on a superlattice that is at least 19 Å across.", "The LO–TO splitting is from Born charges and ε∞ found by perturbation theory in our DFT code with r²SCAN.", "The optical frequencies at Γ are without the shift of the longitudinal modes.", "The sums over the modes are given whether or not the crystal survives to each temperature, and leave out anharmonicity and thermal expansion.", "The sums also lack the part of the 4f electrons that are held in the core.", "An instability between the calculated wavevectors could be missed, as could a weak one to a uniform strain.", "The Debye temperature is that of a Debye spectrum with the same mean frequency, and can lie far from the usual one, which rests on the sound waves.", "The dispersion's lines are in the reciprocal axes of the conventional cell, and run from Γ up to the wave that doubles the primitive cell. A point with * is interpolated, which is least sure for the lowest branches, and can make a real mode imaginary. At ζ = 0 the longitudinal modes have their shift for that direction. Only the lowest and the highest modes are listed, and … stands for the rest.", "Our tests of these vibrations against measurement had no crystal with a partly filled 4f shell in the core.", "The remaining notes are on the crystal's structure and ground state.", "Nd is calculated as trivalent, with its 4f electrons held in the core, so their moment and levels are left out. Its PAW file is pslibrary's, regenerated with an added f projector that was set by agreement with VASP.", "The gap in r²SCAN is usually too narrow, but the 4f levels that are left out, above all Pr's and Tb's, can really lie inside a wide gap, and make the real one narrower still."], "structure": {"cell": {"a": 11.14}, "sites": [["Nd", "8a", 0, 0, 0], ["Nd", "24d", 0.2807, 0, 0.25], ["O", "48e", 0.1004, 0.1406, 0.6286]], "relaxed_in": "r²SCAN", "starting_structure": "a calculated one from the Materials Project"}, "values": {"has_imaginary_modes": false, "highest_frequency_cm-1": 567, "optical_frequencies_at_gamma_cm-1": [78, 84, 84, 84, 93, 93, 95, 95, 95, 99, 99, 99, 114, 114, 114, 118, 124, 124, 124, 132, 132, 132, 138, 138, 138, 146, 146, 146, 147, 147, 172, 178, 178, 178, 182, 182, 182, 183, 183, 184, 184, 184, 222, 222, 222, 253, 253, 253, 272, 282, 282, 282, 286, 286, 286, 289, 289, 289, 296, 296, 296, 300, 300, 309, 309, 313, 313, 313, 324, 324, 324, 328, 328, 328, 336, 352, 352, 352, 358, 358, 359, 359, 361, 361, 361, 363, 363, 363, 379, 397, 397, 397, 404, 408, 408, 408, 424, 424, 424, 430, 430, 430, 468, 498, 498, 498, 519, 519, 519, 527, 534, 534, 544, 544, 548, 548, 548], "highest_longitudinal_frequency_at_gamma_cm-1": 567, "frequencies_at_zone_boundary_cm-1": {"N": [51, 51, 65, 65, 76, 76, 89, 89, 90, 90, 96, 96, 102, 102, 104, 104, 116, 116, 117, 117, 120, 120, 124, 124, 128, 128, 131, 131, 140, 140, 146, 146, 160, 160, 170, 170, 176, 176, 190, 190, 195, 195, 202, 202, 203, 203, 209, 209, 255, 255, 264, 264, 272, 272, 276, 276, 278, 278, 290, 290, 292, 292, 299, 299, 304, 304, 314, 314, 315, 315, 324, 324, 329, 329, 340, 340, 345, 345, 348, 348, 350, 350, 358, 358, 359, 359, 367, 367, 370, 370, 376, 376, 396, 396, 410, 410, 417, 417, 419, 419, 426, 426, 427, 427, 487, 487, 499, 499, 512, 512, 523, 523, 532, 532, 538, 538, 551, 551, 560, 560], "H": [73, 73, 73, 73, 73, 80, 80, 80, 83, 89, 93, 93, 93, 93, 93, 104, 104, 104, 104, 104, 127, 127, 127, 135, 139, 139, 139, 147, 147, 147, 151, 151, 151, 159, 172, 172, 172, 178, 178, 178, 191, 191, 195, 195, 204, 211, 211, 211, 245, 250, 250, 256, 256, 256, 272, 272, 272, 284, 284, 284, 290, 290, 303, 303, 303, 307, 307, 311, 311, 311, 331, 339, 339, 340, 340, 340, 342, 342, 342, 349, 358, 358, 358, 363, 363, 363, 369, 369, 369, 378, 378, 378, 378, 393, 413, 413, 414, 414, 414, 424, 424, 424, 431, 431, 487, 487, 487, 514, 519, 519, 519, 525, 525, 525, 540, 540, 540, 564, 564, 564]}, "dispersion_cm-1": {"(ζ, 0, 0)": {"ζ = 0": [0, 0, 0, 78, 84, 84, 84, 93, 93, 95, 95, 95, 99, 99, 99, 114, 114, 114, 118, 124, 124, 124, 132, 132, 132, 138, 138, 138, 146, 146, "…", 527, 534, 534, 544, 544, 548, 548, 548, 567], "ζ = 1/2*": [44, 44, 75, 79, 79, 83, 83, 84, 90, 91, 93, 93, 95, 99, 102, "…", 544, 544, 555, 559, 565], "ζ = 1": [73, 73, 73, 73, 73, 80, 80, 80, 83, 89, 93, 93, 93, 93, 93, 104, 104, 104, 104, 104, 127, 127, 127, 135, 139, 139, 139, 147, 147, 147, 151, 151, 151, 159, "…", 514, 519, 519, 519, 525, 525, 525, 540, 540, 540, 564, 564, 564]}, "(ζ, ζ, 0)": {"ζ = 0": [0, 0, 0, 78, 84, 84, 84, 93, 93, 95, 95, 95, 99, 99, 99, 114, 114, 114, 118, 124, 124, 124, 132, 132, 132, 138, 138, 138, 146, 146, "…", 527, 534, 534, 544, 544, 548, 548, 548, 567], "ζ = 1/4*": [27, 32, 57, 71, 79, 81, 85, 90, 92, 93, 97, 99, 102, 104, 104, "…", 541, 548, 552, 554, 565], "ζ = 1/2": [51, 51, 65, 65, 76, 76, 89, 89, 90, 90, 96, 96, 102, 102, 104, 104, 116, 116, 117, 117, 120, 120, 124, 124, 128, 128, 131, 131, 140, 140, "…", 523, 523, 532, 532, 538, 538, 551, 551, 560, 560]}, "(ζ, ζ, ζ)": {"ζ = 0": [0, 0, 0, 78, 84, 84, 84, 93, 93, 95, 95, 95, 99, 99, 99, 114, 114, 114, 118, 124, 124, 124, 132, 132, 132, 138, 138, 138, 146, 146, "…", 527, 534, 534, 544, 544, 548, 548, 548, 567], "ζ = 1/2*": [61, 61, 61, 61, 64, 64, 64, 64, 100, 100, 100, 100, 111, 111, 111, 111, 115, 115, 115, 115, 125, 125, 125, 125, 138, 138, 138, 138, 144, 144, 144, 144, 148, 148, 148, 148, 188, 188, 188, 188, 197, 197, 197, 197, 207, 207, 207, 207, 267, 267, 267, 267, 269, 269, 269, 269, 292, 292, 292, 292, "…", 427, 427, 427, 427, 493, 493, 493, 493, 518, 518, 518, 518, 534, 534, 534, 534, 555, 555, 555, 555], "ζ = 1": [73, 73, 73, 73, 73, 80, 80, 80, 83, 89, 93, 93, 93, 93, 93, 104, 104, 104, 104, 104, 127, 127, 127, 135, 139, 139, 139, 147, 147, 147, 151, 151, 151, 159, "…", 514, 519, 519, 519, 525, 525, 525, 540, 540, 540, 564, 564, 564]}}, "density_of_states": {"bin_width_cm-1": 40, "percent_of_modes": [0, 5, 12, 11, 9, 4, 7, 11, 12, 8, 8, 0, 5, 7, 1]}, "mean_frequency_cm-1": 282, "mean_frequency_by_element_cm-1": {"Nd": 146, "O": 373}, "debye_temperature_of_the_mean_frequency_K": 541, "widest_gap_cm-1": 37, "branch_groups": [{"branches": 48, "range_cm-1": [0, 222], "kinetic_energy_percent": {"Nd": 95}}, {"branches": 56, "range_cm-1": [245, 431], "kinetic_energy_percent": {"O": 96}}, {"branches": 16, "range_cm-1": [468, 567], "kinetic_energy_percent": {"O": 97}}], "zero_point_energy_meV_per_atom": 52.4, "vibrational_free_energy_meV_per_atom": {"50 K": 52, "100 K": 50, "200 K": 39, "298 K": 18, "600 K": -82, "1000 K": -273}, "vibrational_entropy_J_per_K_mol_atoms": {"50 K": 1.8, "100 K": 6.3, "200 K": 15.8, "298 K": 23.5, "600 K": 39.3, "1000 K": 51.7}, "isochoric_heat_capacity_J_per_K_mol_atoms": {"50 K": 3.9, "100 K": 9.7, "200 K": 17.6, "298 K": 20.9, "600 K": 23.8, "1000 K": 24.5}, "isochoric_specific_heat_at_298_K_J_per_g_K": 0.311, "mean_on_site_force_constant_N_per_m": {"Nd": 223, "O": 141}, "rms_displacement_along_one_axis_at_298_K_Å": {"Nd": 0.067, "O": 0.081}, "rms_displacement_along_one_axis_at_0_K_Å": {"Nd": 0.031, "O": 0.057}}, "measured": ["The measured highest Raman-active phonon that isn't an LO mode is 539 cm⁻¹, by Raman scattering (quoted by Abrashev et al., Journal of Applied Physics, 2014).", "A measured frequency includes anharmonicity, which a harmonic one leaves out, and a mode that the measurement doesn't see can lie higher.", "Measured on Nd2O3 (P-3m1): heat capacity 111.3 J/(mol K) (298.15 K, evaluated compilation).", "Measured on Nd2O3 (P-3m1): standard entropy 158.6 J/(mol K) (298 K)."], "ground_state": {"method": "r²SCAN", "program": "our DFT code", "energy_above_hull_meV_per_atom": 0, "magnetic_order_without_4f_moments": "none"}, "notes_on_the_results": {"notes": ["The zone's boundary is listed only where a wave doubles the cell. The softest mode there has 89% of its kinetic energy on Nd and 11% on O, and moves the atoms mostly across the wavevector. Nd moves furthest."]}, "run_times": {"this_property": ["Our DFT code, r²SCAN single point (40 atoms, 16 k-points): 27 s on 4 vCPUs (AMD EPYC).", "Our DFT code, r²SCAN single point, 48 runs: from 18 s (40 atoms, 16 k-points) to 2.3 min (80 atoms, 8 k-points) on 16 vCPUs (AMD EPYC), summing to 32 min.", "Our DFT code, r²SCAN DFPT permittivity and Born charges with their ground state (40 atoms, 3×3×3 k-mesh): 97 s on 16 vCPUs (AMD EPYC).", "phonopy, phonon spectrum and thermal properties from given force constants (40 atoms): 6 s on 4 vCPUs (AMD EPYC).", "phonopy, phonon density of states from given force constants (40 atoms): 2 s on 4 vCPUs (AMD EPYC).", "phonopy, phonon dispersion from given force constants (40 atoms): 3 s on 4 vCPUs (AMD EPYC).", "Together these used 9.0 vCPU-hours."]}}